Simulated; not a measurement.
{"property": "how strain changes a hop's barrier", "host": "zinc-blende InP", "formula": "InP", "defect": "an interstitial Hf", "symbol": "Hf_i", "method": "Plane-wave PAW DFT, in a supercell of 256 sites with one k-point away from Γ, Gaussian smearing of 0.01 eV and no symmetry, at 0 K and without vibrations, dispersion or spin–orbit coupling. The starts are the lowest form and the highest saddle of the lowest path for long-range travel that a search with elastic bands had found in r²SCAN, without strain and with an older build. r²SCAN relaxed the atoms to 0.005 eV/Å without strain, and to 0.01 at each strain of the series. The saddle, to twice those forces, came from a minimum-mode search that tested its curvature and order once but not its ends, and was mostly followed by relaxations across that mode and our own Newton steps along it. HSE06 and PBEsol each moved the atoms again, without strain. Each method has its own lattice and elastic constants, and its cutoff's middle is 450 eV in r²SCAN, 390 eV in HSE06 and 390 eV in PBEsol. Each relaxed cell was searched for lower electronic states. A strained one starts from the unstrained structure and magnetic order, so another form may come lower under strain. Dipoles come from the stress less the perfect supercell's, averaged over the defect's own symmetry. Charged formation energies have Kumagai and Oba's correction, with r²SCAN's static permittivity and its slope in the strain. Their dipoles take the band edge's own slope, in place of the program's estimated offset. A barrier is a plain difference of energies.", "known_error": "This kind missed its check against measurements. The main methods missed five measured migration volumes, all small, by 93% of their mean size on average. Only one was in a host with a gap, germanium, where r²SCAN has the right sign but over twice the size. No saddle's anisotropy was checked. A migration volume can depend on the supercell's size, mostly in oxides and Ge. In r²SCAN a larger supercell changed 13 of 77 migration volumes by over 10% and 0.5 Å³, with a median of 19% among those. Ten of them were among the 32 in oxides, and two among the five in Ge.", "definitions": "Strain and stress are positive in tension. The conventional cell's a lies along x and its b in the plane of x and y, and tensors are listed as xx, yy, zz, yz, xz and xy. The elastic dipole is minus the formation energy's slope in the strain, with the atoms' chemical potentials fixed. The relaxation volume is that energy's slope in the pressure, where 1 Å³ is 6.24 meV/GPa. It's the crystal's change of volume at a fixed number of sites. An atom's listed neighbours are only its nearest, and may leave out bonds that are over about a tenth longer. A charged defect's values depend on where its electrons go, and have the Fermi level tied to the valence band's top unless they name the conduction band. Where a strain splits either edge, dipoles and slopes take its mean. The barrier is the saddle's energy over the lowest form's, which needn't lie beside it, and leaves out the defect's formation. The migration dipole is the saddle's less the mean over the lowest form's orientations, and a positive migration volume means that pressure raises the barrier. Under biaxial strain the crystal is a film on the named plane with a free face, and under uniaxial stress a bar along the named direction with free sides, both by linear elasticity. Slopes are for the printed orientation under each equivalent plane or direction. The series takes at each sign the one that lowers the energy most, as if the defect could turn, and does so for the form and the saddle separately, so it gives the easiest copy of this hop, which needn't be enough for long-range travel. The barrier's slopes hold only while a strain splits the lowest form's orientations by less than kT.", "notes": ["This charge needn't be the stable one at a given Fermi level."], "host_crystal": {"space_group": "F-43m", "a_b_c_Å": {"r²SCAN": [5.907, 5.907, 5.907], "HSE06": [5.902, 5.902, 5.902], "PBEsol": [5.878, 5.878, 5.878]}, "volume_per_atom_Å3": {"r²SCAN": 25.76, "HSE06": 25.7, "PBEsol": 25.39}, "bulk_modulus_GPa": {"r²SCAN": 68, "HSE06": 69, "PBEsol": 67}, "elastic_constants_in_r²SCAN_GPa": {"C11": 98, "C12": 53, "C44": 46}, "band_gap_eV": {"r²SCAN": 1.03, "HSE06": 1.36, "PBEsol": 0.57}, "gap_under_pressure_meV_per_GPa": {"r²SCAN": 85.5, "HSE06": 88.5, "PBEsol": 80.2}}, "lowest_form": {"charge": 2, "net_spin_μB": 0, "structure_in_r²SCAN": {"point_group_within_0.04_Å": "mm2", "in_words": "One Hf lies between the sites, with 4 P at 2.54 to 2.61 Å, 1 In at 2.79 Å and 5 In at 3.27 to 3.37 Å. The host's other largest moves are P by 0.41 Å, P by 0.41 Å, In by 0.32 Å and In by 0.32 Å.", "nearest_atoms_Å": ["Hf 0.00 0.00 0.00", "P 1.68 -1.69 -0.87", "P -1.69 1.68 -0.87", "P 1.42 1.42 1.66", "P -1.42 -1.42 1.66", "In 0.01 0.01 -2.79", "In 0.09 -3.25 0.39", "In -3.25 0.09 0.39", "In 3.25 -0.09 0.39", "In -0.09 3.25 0.39", "In 0.00 0.00 3.37"]}, "Bader_charges_and_volumes_in_r²SCAN": "Hf +1.66 e and 15.5 Å³; the perfect host's In +0.98 e and 21.6 Å³; the perfect host's P -0.98 e and 30.0 Å³", "elastic_dipole_eV": {"r²SCAN": [12.4, 12.4, 12.9, 0.0, 0.0, -2.6], "HSE06": [12.6, 12.6, 13.1, 0.0, 0.0, -2.6], "PBEsol": [11.5, 11.5, 12.4, 0.0, 0.0, -1.9]}, "relaxation_volume_Å3": {"r²SCAN": 29.6, "HSE06": 29.5, "PBEsol": 28.3}, "relaxation_volume_with_the_Fermi_level_at_the_conduction_band_Å3": {"r²SCAN": 56.9, "HSE06": 57.9, "PBEsol": 54.0}}, "saddle": {"charge": 2, "net_spin_μB": 0, "structure_in_r²SCAN": {"point_group_within_0.04_Å": "m", "in_words": "One Hf has 3 P at 2.51 to 2.52 Å, 1 In at 2.80 Å and 2 In at 3.47 Å, and lies 1.07 Å from a site of In, which in the perfect crystal has 4 neighbours at a mean 2.56 Å. One In lies between the sites, with 1 P at 2.63 Å, 1 Hf at 2.80 Å, 1 In at 2.83 Å, 2 P at 2.90 Å, 2 In at 3.10 Å and 2 P at 3.12 Å. The host's other largest moves are In by 0.51 Å and P by 0.37 Å.", "nearest_atoms_Å": ["In 0.12 0.99 0.98", "Hf -0.12 -0.99 -0.98", "P 0.69 1.12 -2.08", "P 0.69 -2.08 1.12", "P -2.31 -1.87 -1.87", "P -2.50 1.08 1.08", "In -1.28 2.73 2.73", "P 0.52 3.85 1.03", "P 0.52 1.03 3.85", "In 2.25 -0.58 2.60", "In 2.25 2.60 -0.58", "In 2.13 -3.57 -0.44", "In 2.13 -0.44 -3.57", "P -2.58 4.19 4.19"]}, "Bader_charges_and_volumes_in_r²SCAN": "Hf +1.79 e and 17.3 Å³; In +0.51 e and 20.7 Å³", "elastic_dipole_eV": {"r²SCAN": [11.1, 10.7, 10.7, -1.5, -2.3, -2.3], "HSE06": [11.3, 10.9, 10.9, -1.4, -2.5, -2.5], "PBEsol": [9.1, 9.1, 9.1, -2.7, -1.4, -1.4]}, "relaxation_volume_Å3": {"r²SCAN": 25.4, "HSE06": 25.6, "PBEsol": 21.8}, "relaxation_volume_with_the_Fermi_level_at_the_conduction_band_Å3": {"r²SCAN": 52.8, "HSE06": 53.9, "PBEsol": 47.5}}, "hop": {"largest_moves_between_its_ends": "In by (2.2, 1.1, 1.1) Å and Hf by (-1.0, 1.0, 1.0) Å", "barrier_eV": {"r²SCAN": 1.32, "HSE06": 1.39, "PBEsol": 1.2}, "migration_dipole_eV": {"r²SCAN": [-1.5, -1.9, -1.9, -1.5, -2.3, -2.3], "HSE06": [-1.5, -1.8, -1.8, -1.4, -2.5, -2.5], "PBEsol": [-2.7, -2.7, -2.7, -2.7, -1.4, -1.4]}, "migration_volume_Å3": {"r²SCAN": -4.2, "HSE06": -4.0, "PBEsol": -6.5}, "slopes_of_the_barrier": {"meV_per_%_of_biaxial_strain": {"(0 0 1), (0 1 0)": {"r²SCAN": 14, "HSE06": 13, "PBEsol": 24}, "(1 0 0)": {"r²SCAN": 21, "HSE06": 21, "PBEsol": 24}}, "meV_per_%_of_strain_under_uniaxial_stress": {"[1 1 0], [1 0 1]": {"r²SCAN": 30, "HSE06": 32, "PBEsol": 26}, "[1 -1 0], [1 0 -1]": {"r²SCAN": -17, "HSE06": -19, "PBEsol": -2}, "[0 1 1]": {"r²SCAN": 26, "HSE06": 24, "PBEsol": 40}, "[0 1 -1]": {"r²SCAN": -5, "HSE06": -4, "PBEsol": -16}}}, "classical_rates_with_an_assumed_prefactor_of_1e13_per_s": {"at_400_°C": {"log10_of_hops_per_s": {"r²SCAN": 3.1, "HSE06": 2.6, "PBEsol": 4.0}, "factor_at_1_GPa_of_pressure": {"r²SCAN": 1.6, "HSE06": 1.5, "PBEsol": 2.0}, "range_of_the_methods_in_decades": 1.5}}}, "agreement_of_the_methods": "Each of the defect's volumes and slopes has 3 methods. Of the 11 that aren't close to zero, they agree on every sign, and their range is a median 19% of the largest size.", "series_in_r²SCAN": {"hydrostatic_pressure": {"volume_change_%": [-1.5, 0.0, 1.5], "pressure_GPa": [1.06, 0.0, -0.99], "lowest_form": {"mean_distance_from_Hf_to_its_4_nearest_P_Å": [2.563, 2.571, 2.578]}, "saddle": {"mean_distance_from_Hf_to_its_3_nearest_P_Å": [2.509, 2.513, 2.518]}, "barrier_eV": [1.286, 1.316, 1.34]}, "biaxial_strain_on_(0 0 1)_unless_another_is_named": {"strain_%": [-2.0, -1.0, 0.0, 1.0, 2.0], "stress_GPa": [-1.98, -0.96, 0.0, 0.9, 1.75], "volume_change_per_unit_strain": 0.91, "lowest_form": {"plane": ["(0 0 1)", "(0 0 1)", null, "(0 1 0)", "(0 1 0)"], "mean_distance_from_Hf_to_its_4_nearest_P_Å": [2.561, 2.566, 2.571, 2.575, 2.58]}, "saddle": {"plane": ["(1 0 0)", "(1 0 0)", null, "(0 0 1)", "(0 0 1)"], "mean_distance_from_Hf_to_its_3_nearest_P_Å": [2.506, 2.51, 2.513, 2.516, 2.52]}, "barrier_eV": [1.266, 1.296, 1.316, 1.326, 1.322]}, "uniaxial_stress_along_[1 1 0]_unless_another_is_named": {"strain_%": [-1.0, 0.0, 1.0], "stress_GPa": [-0.94, 0.0, 0.91], "volume_change_per_unit_strain": 0.45, "lowest_form": {"direction": ["[1 1 0]", null, "[1 -1 0]"], "mean_distance_from_Hf_to_its_4_nearest_P_Å": [2.569, 2.571, 2.574]}, "saddle": {"direction": ["[1 1 0]", null, "[1 -1 0]"], "mean_distance_from_Hf_to_its_3_nearest_P_Å": [2.509, 2.513, 2.512]}, "barrier_eV": [1.316, 1.316, 1.317]}}, "run_times": ["r²SCAN relaxation and search for lower states of the perfect supercell, in the DFT code (256 atoms): 167 s on 32 vCPUs (AMD EPYC).", "r²SCAN relaxation and search for lower states, in the DFT code (257 atoms): 662 s on 32 vCPUs (Intel Xeon 6975P-C).", "r²SCAN relaxations and searches for lower states under strain of the perfect supercell, in the DFT code, 6 runs (256 atoms): 262 to 556 s each on 32 vCPUs (AMD EPYC).", "r²SCAN relaxations and searches for lower states under strain, in the DFT code (257 atoms): 3,997 s on 32 vCPUs (Intel Xeon 6975P-C).", "r²SCAN saddle search and search for lower states, in the DFT code (257 atoms): 1,853 s on 32 vCPUs (AMD EPYC 9755).", "r²SCAN saddle searches and searches for lower states under strain, in the DFT code (257 atoms): 5,271 s on 32 vCPUs (AMD EPYC 9755).", "HSE06 relaxation and search for lower states of the perfect supercell, in the DFT code (256 atoms): 72 s on one H200.", "HSE06 relaxation and search for lower states, in the DFT code (257 atoms): 86 s on one H100.", "HSE06 saddle search and search for lower states, in the DFT code (257 atoms): 87 s on one H100.", "PBEsol relaxation and search for lower states of the perfect supercell, in the DFT code (256 atoms): 129 s on 32 vCPUs (AMD EPYC).", "PBEsol relaxation and search for lower states, in the DFT code (257 atoms): 265 s on 32 vCPUs (AMD EPYC 9755).", "PBEsol saddle search and search for lower states, in the DFT code (257 atoms): 336 s on 32 vCPUs (AMD EPYC 9755)."]}